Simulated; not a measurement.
{"film": "Ir", "face": "Ir(111)", "precursor": "Ir(Me-amd)(CO)2", "co_reactants": ["CH3CH(CH3)OH"], "abbreviations": {"HMe-amd": "N,N'-dimethylacetamidine, C4H10N2", "Me-amd": "N,N'-dimethylacetamidinate, C4H9N2"}, "about": "A calculated cycle of thermal atomic layer deposition (ALD), in growth on one face of the film itself, so it says nothing of nucleation on another material. Its values are calculated, and use a measurement only where they say so. The precursor and the process may never have been tried, and volatility wasn't calculated. * marks an adsorbed species, (g) a gas and (s) a solid. Formulas show which atoms are joined, and no multiple bonds.", "caveat": "In rev-vdW-DF2's tests of this slab with Cl, CO and an adatom, a finer k-mesh than the energies' moved an energy of adsorption by up to 0.02 eV (1.0%), a wider cell (where the site was the same) by 0.05 eV (2.3%), and more held layers by 0.06 eV (2.9%), where the percentages are of those energies' mean size.", "series": ["Thermal ALD on Ir(111) with CH3CH(CH3)OH, in which the metal's precursor changes", "Thermal ALD on Ir(111) from Ir(Me-amd)(CO)2, in which the co-reactant changes", "Thermal ALD from Ir(Me-amd)(CO)2 and CH3CH(CH3)OH, in which the film or its face changes"], "conditions": "Ir(Me-amd)(CO)2 at 10 Pa for 2 s, then CH3CH(CH3)OH at 100 Pa for 10 s, each followed by 5 s in vacuum.", "method": {"slab": "The slab was cut from the crystal at rev-vdW-DF2's lattice (a = 3.859 Å), and is 11.1 Å thick, with its lowest 67% of atoms held.", "dft": "Plane-wave PAW DFT in our DFT code. Each adsorbed fragment and each step was calculated alone on a slab about 11 to 14 Å wide. Learned potentials proposed poses and paths, and rev-vdW-DF2 gave the structures and the adsorbates' harmonic vibrations. r²SCAN+rVV10, optB88-vdW and RPBE are single points on those. optB88-vdW is close kin to rev-vdW-DF2, so their agreement shows little. RPBE has no dispersion, and can leave a molecule unbound on those structures, which acts as a false barrier to its landing, so its kinetics means little for bulky precursors.", "network": "The steps were listed by rule: the loss of each ligand, the scissions of small fragments, chosen transfers of H and of ligands, and the ways to volatile products. A step outside that list may be faster. A metal complex or silane that any of our cycles doses is taken only in the pose in which it lands, even where a step makes it on the face. Some have a form that is lower by 0.2 to about 2 eV, so such a step can be far too slow. A larger ligand breaks down only by the one or two routes that a rough search with the learned potential PET-MAD found easiest, and takes H in one order. That choice matters: for one Ru precursor, adding other cycles' carbon fragments cut the growth 7 to 600 times, and the precursor's own deposition thousands of times.", "rates": "Harmonic transition-state theory, on the adsorbates' own modes less a saddle's lowest, with those under 50 cm⁻¹ raised to that, and ideal gases with their full entropy. There's no tunnelling, and equivalent paths count once. Diffusion and a molecule's landing in its adsorbed state are assumed to have no barrier. An atom joins or leaves a solid, with no barrier, as a bare adatom. On a flat face a lone one usually lies well above the solid, so the last ligand may leave more easily at a real step or island. A metal atom can also do so with one of the face's O, as at a kink, and in a further run with one halogen. Either can give etching, which may or may not be real. Where DFT's layers of a compound film's own elements, or of Al or Zn, gather into islands, atoms also pass straight between those and the solids, which can speed etching as well as growth, though a step's values are a lone adatom's. Other atoms first have to leave theirs.", "simulation": "Our own mean-field rate equations, with 15 sites a nm² and nothing fitted to measurements, ran from the clean face for up to 100 cycles. Residues can go on building up for thousands, so even a growth that isn't marked as still changing may later fall, or stop. By-products never return, one with a metal, Si or B but no C or H leaves no faster than its vapour pressure in that functional allows (where it isn't also a reactant, and the calculated solids and 100 Pa of O2 can make it up; RPBE's is often many powers of ten above the others', and can give false etching), and the face keeps its structure. In a cycle, residues stay on top and block the face, and a solid that their chemical potentials favour is only noted. The precursor was also run by itself, on the steps that all its cycles on this face share, and once more with its metal's carbides, nitrides, oxides and phosphides free to grow and one atomic layer of the film within reach. Any carbon of its own can also become graphite, with no barrier, in a third such run, and in no other. In those three its own O, and its N except on a nitride, are crowded as its other fragments are. No other solid has a surface of its own, so the model can miss the growth of an oxide that ends a real window. The cycles ended sooner only where they repeated exactly, or were very slow to integrate. Any others are marked as still changing if their deposit varied by over 5% plus 0.005 atoms a nm² in the last 30, unless they swing. A swing's mean can depend on the time steps. Bare foreign adatoms that are under 1e-20 a site name no solid, unless the face also holds islands of them, or bare carbon chains.", "crowding": "A fragment's binding weakens as in DFT's layers of it, or of one with the same two or more atoms other than H, and steeply beyond the densest, which a small cell can make too sharp for a large ligand. Any other, and NH3, is raised by the layer's spreading pressure times its van der Waals footprint, and if it's volatile by at most its binding. Any attraction in DFT's layers is left out, unless single atoms gather into islands. A gas with a calculated vapour pressure counts as volatile above 1e-4 Pa, a sharp switch that can itself start or stop the growth. Only this cycle's own layers lend their curves, so another cycle on this face may crowd the same fragment differently. A molecule that may lie on top of the layer takes almost no room, so one that evaporates slowly can pile up past a layer. A metal complex's saddle is raised as its reactants are, and any other by the mean of its two sides. There are no hydrogen bonds between unlike species, so NH3 and H2O are hindered too much. In 5678 of our rev-vdW-DF2 calculations of a fragment or a saddle in a layer of another, made after this rule was chosen, the mean rise was 0.52 eV, and 0.80 eV by this rule, whose mean error was 0.50 eV (77% of the rises' mean size). 40% of those layers were of O, CO, Cl or F, and 75% on pure metals. A full layer can jam, since a step's products need their whole size in it, which can give a false lack of growth. Growth can be very sensitive to those sizes: making one residue 7% smaller cut one cycle's a hundredfold, and giving fragments that differ only in H their own sizes, in place of one, moved some onsets by over 200 K, in several functionals alike. The model also assumes that H crowds only H, that bare metal atoms crowd only each other, that a co-reactant's own O, N, halogen, Si, B, Al or Zn species crowd only each other (but for O beside a halide or oxide precursor), and that all the rest crowd each other. In DFT's layers those groups do crowd each other. The assumption stands in for a real layer's defects and for reactions on top of it, so the groups' amounts can add up to more than a real face holds. One further run has a single group. Where a layer was calculated in two cells, and its lone fragment binds more strongly in the wider one than in the narrower, that gain is left out, as is any smaller repulsion."}, "checks_against_measurements": ["This model missed our pass mark against published processes (70% of each outcome right, and temperatures within 50 K, better than guessing their median and 75% in order). So did an earlier version, whose cases guided its changes. It ran at its own doses, on flat faces, and is fitted to no case, but wasn't built blind to any. Growth counted, self-limited or not, at any temperature that the paper tried, unless one foreign solid stayed favoured. The figures are rev-vdW-DF2's. Its new cases are too few for a pass. Of 6 processes that grew the metal, it grew it in 3, but all of those are just old cases with one more dose. In 6 that grew an oxide or a nitride, it grew no metal, but nothing else either. For 7 precursors, its temperatures of decomposition were a mean 219 K from the published ones (42% of the absolute temperature; +162 K with its sign), or 120 K (23%; +40 K) if their carbon can become graphite, against 85 K for guessing their median. Many of the published ones are only upper bounds, and one is disputed. On the old cases, which are no test of the changes, it grew the metal in 19 of the 24 that did (RPBE in 4, and rev-vdW-DF2 in 2 if every adsorbate crowds every other), and wrongly in 3 of the 11 that didn't. It was off by 78 K (16%; +58 K) in 18 lowest reported temperatures of growth, against 47 K for guessing, and by 267 K (50%; +255 K) in 8 of decomposition, or 126 K (24%; +37 K) with graphite, against 86 K. Temperatures outside 50 to 650 °C count as those ends, and without graphite 9 of the 15 precursors didn't decompose below 650 °C. Most of the processes that grew the metal burn the ligands of Ru, Rh or Ir, and none confirms the model's growth from a chloride, or of a silicide or an aluminide.", "Against the tabulated enthalpies of 26 whole reactions of 12 precursors (halides, carbonyls and RuO₄), for each molecule of precursor, the mean absolute error was 1.57 eV (47% of the mean size) in rev-vdW-DF2, 1.59 (47%) in r²SCAN+rVV10, 1.94 (57%) in optB88-vdW and 1.76 (52%) in RPBE. Every one was too far uphill in every method, so the methods' spread doesn't show this error. VASP repeated three of them in all but RPBE, and was a further 0.05 to 0.36 eV uphill (2% to 13% of the error). In rev-vdW-DF2, 93 differences between them of over 0.3 eV (5.1 on average) were 15% off, and 95% had the right sign. So rev-vdW-DF2 missed our pass mark (0.5 eV and 15%). For 3 that burn two precursors' ligands, the mean absolute error was 5.53 eV (8.9% of the mean size) in rev-vdW-DF2, 4.46 (7.1%) in r²SCAN+rVV10, 5.67 (9.1%) in optB88-vdW and 4.88 (7.8%) in RPBE. So rev-vdW-DF2 missed our pass mark (the same).", "Against 15 barriers of small molecules on Ru, Rh, Ir and NiAl, derived from measurements (three are those of functionals that match molecular beams, one of them RPBE), the mean absolute error was 0.41 eV (46% of the mean size) in rev-vdW-DF2, 0.50 (55%) in r²SCAN+rVV10, 0.35 (39%) in optB88-vdW and 0.16 (18%) in RPBE. On average rev-vdW-DF2 put the 7 from the gas 0.56 eV (77%) too low, the 5 splittings on the surface 0.29 eV (31%) too low and the 3 recombinations 0.28 eV (22%) too high. In rev-vdW-DF2, 29 differences between them of over 0.2 eV (0.87 on average) were 58% off, and 86% had the right sign. So rev-vdW-DF2 missed our pass mark (0.2 eV and 25%, with differences under 50% off and 85% right in sign). RPBE met it. Trends between faces are barely tested. No measured case had a halogen, a precursor or a large ligand, or was on Mo or a silicide.", "Against 9 binding energies of H, O and small molecules on Ru, Rh and Ir, derived from measurements, the mean absolute error was 0.33 eV (29% of the mean size) in rev-vdW-DF2, 0.49 (43%) in r²SCAN+rVV10, 0.33 (29%) in optB88-vdW and 0.29 (25%) in RPBE. In rev-vdW-DF2, all of them were too strong. RPBE's error is mostly that of NH₃ and two alkanes, which it binds too weakly or not at all. In rev-vdW-DF2, 7 differences between them of over 0.2 eV (0.61 on average) were 25% off, and 100% had the right sign. So rev-vdW-DF2 missed our pass mark (0.2 eV and 25%, with differences under 50% off and 85% right in sign). Trends between faces are barely tested. No measured case had a halogen, a precursor or a large ligand, or was on Mo or a compound."], "this_network": {"fragments": 97, "steps": {"with a saddle": 146, "with an estimated top": 1}, "layers": 17}, "how_steps_are_given": "Each functional's list is the reaction energy and the barrier (electronic, in eV), and log10 of the rate constant per second at 200, 300 and 400 °C. All are for the bare face, and count from reactants that lie apart, so crowding changes them. A rate is the constant times each reactant's coverage, and a landing's is for one site at its dose's pressure. The bonds and the prefactor are rev-vdW-DF2's, and the prefactor goes with the electronic barrier at 300 °C. The lists of fastest steps rank only scissions, chosen transfers and desorption, and not additions or most other reverse steps, which may be faster.", "cycle": {"simulation": "rev-vdW-DF2's at 175 °C", "outcome": "unlimited growth, with solid C favoured", "its last cycle's balance for each Ir atom, to two figures, without traces but with side reactions, which an endless supply of gas can make huge": "Ir(Me-amd)(CO)2(g) → Ir(s) + 0.92 CH3NC(CH3)NCH2(g) + 0.13 CH3CN(g) + 0.069 HCN(g) + 2 CO(g) + 0.63 H2(g)", "doubt": "For its gases to leave at 175 °C, the model's crowding has to weaken their binding: CH3NC(CH3)NCH2's by at least 1.4 eV. On a real face they may stay, or react in another way.", "route": "One closed route along that cycle's net flows, for one unit of Ir. Others run beside it, so its net reaction needn't be the balance. On balance this route takes up no CH3CH(CH3)OH.", "net": {"reaction": "Ir(Me-amd)(CO)2(g) → Ir(s) + CH3NC(CH3)NCH2(g) + 2 CO(g) + 1/2 H2(g)", "electronic energy, and free energy at 200, 300 and 400 °C with each gas at 1 bar, in eV": {"rev-vdW-DF2": [2.55, 0.64, 0.3, -0.04], "r²SCAN+rVV10": [2.72, 0.8, 0.46, 0.12], "optB88-vdW": [2.55, 0.63, 0.29, -0.05], "RPBE": [2.53, 0.61, 0.27, -0.07]}, "agreement": "The functionals agree on the sign at 300 °C, where they differ by up to 0.19 eV, or 58% of its mean size.", "by_other_methods": {"about": "Enthalpy at 298 K, partly from measurement. The gases and the solid's free atoms are in each method, in Gaussians, with rev-vdW-DF2's vibrations. The atoms condense by their elements' measured enthalpies of sublimation (CRC Handbook, 2000), and a compound forms from its elements in rev-vdW-DF2. It has no spin–orbit coupling, whose lowering of a heavy atom would put deposition further downhill. No rate or simulation uses it. Against the tabulated enthalpies of 12 reductions of gaseous halides and oxides by H₂, the mean absolute error was 0.46 eV (20% of the mean size) in ωB97M-V, 0.55 (23%) in ωB97M(2) and 0.35 (15%) in CCSD(T). So ωB97M-V missed our pass mark (0.5 eV and 15%). On the 26 reactions by which the slabs' methods were checked, the mean absolute error was 0.72 eV (21% of the mean size) in ωB97M-V, 0.85 (25%) in ωB97M(2) and 0.32 (9.4%) in CCSD(T). On the 3 that burn ligands, the mean absolute error was 1.68 eV (2.7% of the mean size) in ωB97M-V, 1.68 (2.7%) in ωB97M(2) and 0.32 (2.1%) in CCSD(T) (on the 1 that gave a value). No scored case had Rh or Ir.", "enthalpy_at_25_°C_eV": {"CCSD(T)": 2.01, "ωB97M-V": 1.7, "ωB97M(2)": 2.52}}}, "doses": [{"dose": "Ir(Me-amd)(CO)2", "sum": "Ir(Me-amd)(CO)2(g) → Ir(s) + CH3NC(CH3)NCH2(g) + 2 CO(g) + 1/2 H2(g)", "steps": [{"step": "Ir(Me-amd)(CO)2(g) → Ir(Me-amd)(CO)2*", "rev-vdW-DF2": [-3.39, 0.0, 3.6, 3.6, 3.6], "r²SCAN+rVV10": [-3.96, 0.0, 3.6, 3.6, 3.6], "optB88-vdW": [-3.36, 0.0, 3.6, 3.6, 3.6], "RPBE": [-1.46, 0.0, 3.6, 3.6, 3.6]}, {"step": "Ir(Me-amd)(CO)2* → Ir(CH3NC(CH3)NCH2)(CO)2* + H*", "rev-vdW-DF2": [-0.35, 0.47, 6.1, 6.7, 7.1], "r²SCAN+rVV10": [-0.49, 0.4, 6.9, 7.3, 7.6], "optB88-vdW": [-0.21, 0.52, 5.6, 6.3, 6.8], "RPBE": [0.4, 1.27, -2.5, -0.4, 1.1], "bonds_at_the_saddle": "C–H 1.64 Å", "log10_prefactor": 10.8}, {"step": "Ir(CH3NC(CH3)NCH2)(CO)2* → Ir(CO)2* + CH3NC(CH3)NCH2*", "rev-vdW-DF2": [-0.12, 0.28, 9.3, 9.9, 10.2], "r²SCAN+rVV10": [-0.11, 0.29, 9.2, 9.7, 10.1], "optB88-vdW": [-0.2, 0.27, 9.4, 10.0, 10.3], "RPBE": [-0.58, 0.25, 9.6, 10.1, 10.5], "bonds_at_the_saddle": "Ir–C 2.21 Å", "log10_prefactor": 12.3}, {"step": "CH3NC(CH3)NCH2* → CH3NC(CH3)NCH2(g)", "rev-vdW-DF2": [3.32, 3.32, -14.9, -9.0, -4.8], "r²SCAN+rVV10": [3.77, 3.77, -19.8, -13.0, -8.2], "optB88-vdW": [3.23, 3.23, -13.9, -8.1, -4.1], "RPBE": [1.62, 1.62, 3.2, 6.0, 8.0], "log10_prefactor": 20.2}, {"step": "Ir(CO)2* → Ir(CO)* + CO*", "rev-vdW-DF2": [-0.04, 0.29, 9.3, 9.8, 10.2], "r²SCAN+rVV10": [-0.11, 0.22, 10.0, 10.4, 10.7], "optB88-vdW": [-0.03, 0.3, 9.2, 9.7, 10.1], "RPBE": [0.04, 0.43, 7.8, 8.6, 9.2], "bonds_at_the_saddle": "Ir–C 2.98 Å", "log10_prefactor": 12.4}, {"step": "Ir(CO)* → Ir* + CO*", "rev-vdW-DF2": [0.11, 0.48, 7.4, 8.2, 8.8], "r²SCAN+rVV10": [0.08, 0.45, 7.6, 8.4, 9.0], "optB88-vdW": [0.12, 0.52, 6.9, 7.9, 8.5], "RPBE": [0.26, 0.73, 4.7, 6.0, 7.0], "bonds_at_the_saddle": "Ir–C 2.27 Å", "log10_prefactor": 12.4}, {"step": "CO* → CO(g)", "times": "2", "rev-vdW-DF2": [2.18, 2.18, -6.5, -2.7, 0.0], "r²SCAN+rVV10": [2.43, 2.43, -9.2, -4.8, -1.8], "optB88-vdW": [2.13, 2.13, -6.0, -2.3, 0.4], "RPBE": [1.8, 1.8, -2.5, 0.7, 2.9], "log10_prefactor": 16.5}, {"step": "2 H* → H2*", "times": "1/2", "rev-vdW-DF2": [0.96, 1.01, 4.0, 6.0, 7.3], "r²SCAN+rVV10": [1.18, 1.19, 2.2, 4.4, 6.0], "optB88-vdW": [0.88, 0.95, 4.7, 6.5, 7.8], "RPBE": [0.77, 0.93, 4.9, 6.7, 7.9], "bonds_at_the_saddle": "H–H 0.76 Å", "log10_prefactor": 14.9}, {"step": "H2* → H2(g)", "times": "1/2", "rev-vdW-DF2": [0.05, 0.05, 11.1, 11.0, 11.0], "r²SCAN+rVV10": [0.06, 0.06, 11.0, 10.9, 10.9], "optB88-vdW": [0.06, 0.06, 11.0, 10.9, 10.9], "RPBE": [-0.02, 0.0, 11.8, 11.6, 11.5], "log10_prefactor": 11.4}, {"step": "Ir* → Ir(s)", "reaction_energy_eV": {"rev-vdW-DF2": -1.83, "r²SCAN+rVV10": -1.93, "optB88-vdW": -1.73, "RPBE": -1.72}}]}]}, "competing_reactions": {"fastest_steps_of_each_reactant_and_ligand": {"Ir(Me-amd)(CO)2*": [{"step": "Ir(Me-amd)(CO)2* → Ir(Me-amd)(CO)* + CO*", "rev-vdW-DF2": [-0.36, 0.07, 8.9, 9.0, 9.0], "r²SCAN+rVV10": [-0.52, 0.0, 10.0, 9.9, 9.8], "optB88-vdW": [-0.37, 0.14, 8.1, 8.3, 8.4], "RPBE": [0.11, 0.82, 0.9, 2.3, 3.4], "bonds_at_the_saddle": "Ir–C 2.39 Å", "log10_prefactor": 9.5}, {"step": "Ir(Me-amd)(CO)2* → Ir(CO)2* + Me-amd*", "note": "Its top is the highest of several saddles.", "rev-vdW-DF2": [-0.12, 0.31, 7.0, 7.6, 8.0], "r²SCAN+rVV10": [-0.17, 0.24, 7.7, 8.2, 8.5], "optB88-vdW": [-0.16, 0.33, 6.8, 7.4, 7.9], "RPBE": [-0.07, 0.81, 1.7, 3.2, 4.3], "bonds_at_the_saddle": "Ir–N 2.21 Å", "log10_prefactor": 10.3}, {"step": "Ir(Me-amd)(CO)2* → Ir(CH3NC(CH3)NCH2)(CO)2* + H*", "values": "as above"}, {"step": "Ir(Me-amd)(CO)2* → Ir(Me-amd)(CO)2(g)", "rev-vdW-DF2": [3.39, 3.39, -16.7, -10.5, -6.2], "r²SCAN+rVV10": [3.96, 3.96, -22.7, -15.5, -10.4], "optB88-vdW": [3.36, 3.36, -16.3, -10.2, -6.0], "RPBE": [1.46, 1.46, 3.9, 6.5, 8.3], "log10_prefactor": 19.3}], "CH3CH(CH3)OH*": [{"step": "CH3CH(CH3)OH* → CH3CH(CH3)OH(g)", "rev-vdW-DF2": [0.86, 0.86, 8.1, 9.6, 10.6], "r²SCAN+rVV10": [1.09, 1.09, 5.7, 7.6, 8.9], "optB88-vdW": [0.91, 0.91, 7.6, 9.1, 10.2], "RPBE": [-0.03, 0.0, 13.0, 13.1, 13.1], "log10_prefactor": 17.2}, {"step": "CH3CH(CH3)OH* → CH3CH(CH3)O* + H*", "rev-vdW-DF2": [0.05, 0.71, 7.0, 8.0, 8.6], "r²SCAN+rVV10": [-0.05, 0.75, 6.6, 7.6, 8.3], "optB88-vdW": [0.05, 0.75, 6.6, 7.6, 8.3], "RPBE": [0.33, 0.9, 5.0, 6.3, 7.2], "bonds_at_the_saddle": "O–H 1.46 Å", "log10_prefactor": 14.2}, {"step": "CH3CH(CH3)OH* → CH3C(CH3)OH* + H*", "rev-vdW-DF2": [-0.17, 0.8, 6.6, 7.8, 8.7], "r²SCAN+rVV10": [-0.3, 0.85, 6.1, 7.4, 8.4], "optB88-vdW": [-0.1, 0.86, 5.9, 7.3, 8.3], "RPBE": [0.25, 0.94, 5.1, 6.6, 7.7], "bonds_at_the_saddle": "C–H 1.86 Å", "log10_prefactor": 14.9}], "Me-amd*": [{"step": "Me-amd* → CH3NC(CH3)NCH2* + H*", "rev-vdW-DF2": [-0.35, 0.68, 7.0, 8.0, 8.8], "r²SCAN+rVV10": [-0.44, 0.63, 7.5, 8.5, 9.2], "optB88-vdW": [-0.25, 0.82, 5.5, 6.8, 7.7], "RPBE": [-0.11, 0.92, 4.4, 5.9, 7.0], "bonds_at_the_saddle": "C–H 1.41 Å", "log10_prefactor": 14.0}], "CO*": [{"step": "CO* → CO(g)", "values": "as above"}, {"step": "CO* → C* + O*", "rev-vdW-DF2": [1.25, 3.12, -20.5, -14.8, -10.8], "r²SCAN+rVV10": [1.18, 3.24, -21.8, -15.9, -11.8], "optB88-vdW": [1.36, 3.23, -21.7, -15.8, -11.7], "RPBE": [1.66, 3.49, -24.5, -18.1, -13.6], "bonds_at_the_saddle": "C–O 1.82 Å", "log10_prefactor": 12.6}]}, "the_precursor_alone": {"about": "One dose and purge of the precursor on the clean face at 400 °C, in rev-vdW-DF2's simulation.", "gases_given_off_less_taken_up_per_nm2": {"CO(g)": 350, "Ir(Me-amd)(CO)2(g)": -180, "H2(g)": 150, "CH3NC(CH3)NCH2(g)": 140, "HCN(g)": 39, "CH3CN(g)": 38, "C2H2(g)": 16}, "left_on_each_nm2": {"C*": 3.0, "CH*": 1.3, "C2*": 1.0, "CHC*": 0.31}, "one_of_its_routes": "Ir(Me-amd)(CO)2(g) → Ir(s) + CH3NC(CH3)NCH2(g) + 2 CO(g) + 1/2 H2(g)", "steps": [{"step": "Ir(Me-amd)(CO)2(g) → Ir(Me-amd)(CO)2*", "values": "as above"}, {"step": "Ir(Me-amd)(CO)2* → Ir(Me-amd)(CO)* + CO*", "values": "as above"}, {"step": "Ir(Me-amd)(CO)* → Ir(Me-amd)* + CO*", "rev-vdW-DF2": [0.04, 0.57, 8.9, 9.9, 10.7], "r²SCAN+rVV10": [0.1, 0.67, 7.8, 9.1, 10.0], "optB88-vdW": [0.02, 0.54, 9.3, 10.3, 11.0], "RPBE": [-0.7, 0.0, 13.0, 13.1, 13.1], "bonds_at_the_saddle": "Ir–C 2.47 Å", "log10_prefactor": 15.0}, {"step": "Ir(Me-amd)* → Ir* + Me-amd*", "rev-vdW-DF2": [0.26, 0.58, 4.8, 5.9, 6.6], "r²SCAN+rVV10": [0.22, 0.55, 5.0, 6.0, 6.8], "optB88-vdW": [0.27, 0.55, 5.0, 6.0, 6.8], "RPBE": [0.82, 1.25, -2.4, -0.1, 1.6], "bonds_at_the_saddle": "Ir–N 2.60 Å", "log10_prefactor": 10.9}, {"step": "Me-amd* → CH3NC(CH3)NCH2* + H*", "values": "as above"}, {"step": "CH3NC(CH3)NCH2* → CH3NC(CH3)NCH2(g)", "values": "as above"}, {"step": "CO* → CO(g)", "times": "2", "values": "as above"}, {"step": "2 H* → H2*", "times": "1/2", "values": "as above"}, {"step": "H2* → H2(g)", "times": "1/2", "values": "as above"}, {"step": "Ir* → Ir(s)", "values": "as above"}]}, "by_thermodynamics": {"about": "Each reactant's most favourable overall reaction by itself or with the film, whatever its rate, among the calculated solids and this network's gases, by rev-vdW-DF2's free energy at 300 °C.", "Ir(Me-amd)(CO)2": {"reaction": "Ir(Me-amd)(CO)2(g) → Ir(s) + 11/4 C(s) + CO2(g) + N2(g) + 9/4 CH4(g)", "electronic energy, and free energy at 200, 300 and 400 °C with each gas at 1 bar, in eV": {"rev-vdW-DF2": [-2.71, -4.66, -5.02, -5.37], "r²SCAN+rVV10": [-2.84, -4.79, -5.15, -5.5], "optB88-vdW": [-2.67, -4.62, -4.98, -5.33], "RPBE": [-2.54, -4.49, -4.85, -5.2]}, "agreement": "The functionals agree on the sign at 300 °C, where they differ by up to 0.30 eV, or 6% of its mean size."}, "CH3CH(CH3)OH": {"reaction": "CH3CH(CH3)OH(g) → 1/2 C(s) + 1/2 CO2(g) + 2 CH4(g)", "electronic energy, and free energy at 200, 300 and 400 °C with each gas at 1 bar, in eV": {"rev-vdW-DF2": [-0.65, -1.7, -1.89, -2.07], "r²SCAN+rVV10": [-0.63, -1.68, -1.87, -2.05], "optB88-vdW": [-0.7, -1.75, -1.94, -2.12], "RPBE": [-0.94, -1.99, -2.18, -2.36]}, "agreement": "The functionals agree on the sign at 300 °C, where they differ by up to 0.31 eV, or 16% of its mean size."}}, "decomposition_in_the_gas": {"method": "Single points in Gaussian bases in our DFT code, on PBE0-D3(BJ) structures, for the single steps that a search with the learned potential OrbMol-v2 found likeliest. Saddles have transition-state theory's rates, and bonds that break without one a ceiling, from rejoining at every collision. The rates are for 10 Pa of the vapour in 100 Pa of N2, and are forward ones alone, so less is lost where the products rejoin. Surfaces, chains and routes of several steps aren't counted, and can be far faster. Against 5 measured rates of silanes' and aluminium alkyls' eliminations at high pressure, the rates were off by a mean factor of 18.1 in ωB97M-V, 19.8 in PBE0-D3(BJ) and 86.0 in r²SCAN-D4. As free-energy barriers, in ωB97M-V, 8 differences between them of over 0.2 eV (0.68 on average) were 29% off, and 100% had the right sign. So ωB97M-V missed our pass mark (tenfold, with differences under 50% off and 85% right in sign). No transition metal's rate was checked, nor the slowing at low pressure. These rates aren't in the simulation.", "Ir(Me-amd)(CO)2": {"fastest_at_400_°C": "Ir(Me-amd)(CO)2 → Ir(Me-amd)(CO) + CO", "log10 of a ceiling on the calculated channels' forward rate per second at 200, 300 and 400 °C": {"ωB97M-V": [-10.6, -5.5, -1.9], "PBE0-D3(BJ)": [-13.8, -8.2, -4.2], "r²SCAN-D4": [-14.9, -9.1, -5.0], "ωB97M(2)": [-12.5, -7.1, -3.3], "CCSD(T)": [-11.4, -6.2, -2.5]}}, "CH3CH(CH3)OH": {"fastest_at_400_°C": "CH3CH(CH3)OH → CH3CHCH2 + H2O", "log10 of the calculated channels' forward rate per second at 200, 300 and 400 °C": {"ωB97M-V": [-16.1, -10.9, -7.3], "PBE0-D3(BJ)": [-15.7, -10.5, -6.9], "r²SCAN-D4": [-14.0, -9.2, -5.6], "ωB97M(2)": [-16.6, -11.3, -7.6], "CCSD(T)": [-16.9, -11.6, -7.8]}}}}, "simulated_growth": {"about": "Simulated every 25 °C. Growth is the metal's atoms a nm² in the last cycle, and counts from 0.15. It's unlimited, as in chemical vapour deposition, if it's over 30 or if a dose of the precursor by itself still deposits over a quarter as much after 200 to 1,900 s of it, on the shared steps, which lack any traps or routes that this cycle's add. That deposit may then still be changing, by tenfold or more. What one reactant deposits otherwise is named at about that share, and etching is a net loss of the metal. Such rates assume an endless supply of gas. Self-limited growth needn't be saturated, since the cycle may clear the residues that stop a reactant by itself. A window is where growth is self-limited, the metal's share of the deposit is within 9 at.% of the film's, the precursor doesn't go on depositing with its residues, and no foreign solid is named. One is named only if it's favoured at the end of every dose (in unlimited growth, of the precursor's), among the elements and the incomplete set of compounds, nearly all binary, that were calculated. The face also has to hold over one atom a nm² of each of its foreign elements, even if only in whole ligands, so a solid may be favoured within a window too. Of several, the one that gains most for each of its atoms is named, though another may be more stable. All four functionals put every checked deposition from a halide, a carbonyl or RuO4 too far uphill, by about half of its enthalpy's mean size, so a lack of growth, or etching, may be false even where they agree.", "doubt": "The precursor's carbon has no sink in the model's main runs, so any that stays shuts the face, and limits the growth by assumption. A lack of deposition by the precursor alone, or a window's upper end, is therefore no sign that it's stable. In the other limit, if its carbon can also become graphite with no barrier, which may be too easy, the precursor alone first goes on depositing at 175 °C in rev-vdW-DF2. Only bare C atoms and chains become graphite, so any other fragments can jam the face, and delay that by over 100 K. Growth counts as self-limited at 650 °C in RPBE, though it's unlimited at a lower temperature. Only thresholds tell the two apart, so it may still rise in step with the dose.", "rev-vdW-DF2": {"outcomes": {"50 to 150 °C": "no growth of Ir, with solid C favoured", "175 °C": "unlimited growth, with solid C favoured", "200 to 225 °C": "no growth of Ir, with solid C favoured", "250 to 650 °C": "unlimited growth, with solid C favoured"}, "°C": [100, 150, 200, 250, 300, 350, 400], "Ir in a cycle": [0.019, 0.07, 0.093, 0.24, 3.4, 30, 170], "Ir from the precursor alone, with no sink for its carbon": [0.025, 0.022, 0.056, 0.21, 2.4, 26, 170], "Ir from the precursor alone, if its residues can form solids, and its carbon graphite, with no barrier": [0.025, 0.026, 0.55, 5.0, 35, 300, 1600], "still_changing_in_the_last_cycle": "175 to 200 °C", "earlier_cycles_that_did_grow_where_the_last_doesn't,_if_ten_or_more": {"200 °C": 72, "225 °C": 24}, "C left in broken ligands by its first dose": [7.5, 12, 14, 8.9, 11, 11, 7.0], "at_150_°C_where_the_cycles_give_no_growth": {"left_on_each_nm2": {"CHNC(CH3)NC*": 3.3, "CHCNCH*": 0.21}, "most_limiting_step": "Ir(Me-amd)(CO)2* → Ir(CH3NC(CH3)NCH2)(CO)2* + H*, in the dose and purge of Ir(Me-amd)(CO)2. Its barrier on the bare face is 0.47 eV. Made ten times faster both ways, it raises the growth a few cycles later from 0.07 to 0.26, the most of 8 tried that pile up no residue. Over the last 20 of 200 more cycles the mean growth is 0.22 with that haste, and 0.069 without."}}, "r²SCAN+rVV10": {"outcomes": {"50 to 250 °C": "no growth of Ir, with solid C favoured", "275 to 650 °C": "unlimited growth, with solid C favoured"}, "°C": [100, 150, 200, 250, 300, 350, 400], "Ir in a cycle": [0.0074, 0.016, 0.13, 0.12, 0.81, 5.6, 28], "Ir from the precursor alone, with no sink for its carbon": [0.0091, 0.0076, 0.072, 0.11, 0.45, 3.7, 28], "Ir from the precursor alone, if its residues can form solids, and its carbon graphite, with no barrier": [0.0091, 0.008, 0.12, 1.4, 6.5, 52, 450], "still_changing_in_the_last_cycle": "225 °C", "earlier_cycles_that_did_grow_where_the_last_doesn't,_if_ten_or_more": {"200 °C": 40, "225 °C": 51, "250 °C": 16}, "C left in broken ligands by its first dose": [8.1, 9.5, 15, 13, 7.8, 12, 8.5], "at_250_°C_where_the_cycles_give_no_growth": {"left_on_each_nm2": {"CHCNCH*": 4.2, "CH*": 0.28}, "most_limiting_step": "Ir(Me-amd)(CO)2* → Ir(CH3NC(CH3)NCH2)(CO)2* + H*, in the dose and purge of Ir(Me-amd)(CO)2. Its barrier on the bare face is 0.40 eV. Made ten times faster both ways, it raises the growth a few cycles later from 0.12 to 0.44, the most of 17 tried that pile up no residue. Over the last 20 of 200 more cycles the mean growth is 0.44 with that haste, and 0.12 without."}}, "optB88-vdW": {"outcomes": {"50 to 150 °C": "no growth of Ir, with solid C favoured", "175 to 650 °C": "unlimited growth, with solid C favoured"}, "°C": [100, 150, 200, 250, 300, 350, 400], "Ir in a cycle": [0.052, 0.12, 0.51, 1.6, 21, 130, 400], "Ir from the precursor alone, with no sink for its carbon": [0.03, 0.064, 0.26, 1.4, 19, 120, 400], "Ir from the precursor alone, if its residues can form solids, and its carbon graphite, with no barrier": [0.03, 0.079, 0.9, 8.7, 76, 370, 1100], "still_changing_in_the_last_cycle": "100 to 125 and 200 °C", "earlier_cycles_that_did_grow_where_the_last_doesn't,_if_ten_or_more": {"100 °C": 25, "125 °C": 20, "150 °C": 17}, "C left in broken ligands by its first dose": [7.2, 12, 13, 9.6, 10, 10, 5.7], "at_150_°C_where_the_cycles_give_no_growth": {"left_on_each_nm2": {"CHNC(CH3)NC*": 3.2, "CHCNCH*": 0.17, "CNH*": 0.16}, "most_limiting_step": "Ir(Me-amd)(CO)2* → Ir(CH3NC(CH3)NCH2)(CO)2* + H*, in the dose and purge of Ir(Me-amd)(CO)2. Its barrier on the bare face is 0.52 eV. Made ten times faster both ways, it raises the growth a few cycles later from 0.12 to 0.49, the most of 8 tried that pile up no residue. Over the last 20 of 200 more cycles the mean growth is 0.37 with that haste, and 0.12 without."}}, "RPBE": {"outcomes": {"50 °C": "no growth of Ir", "75 to 175 °C": "no growth of Ir, with solid C favoured", "200 to 275 °C": "unlimited growth, with solid C favoured", "300 °C": "no growth of Ir, with solid C favoured", "325 to 500 °C": "unlimited growth, with solid C favoured", "525 to 600 °C": "no growth of Ir, with solid C favoured", "625 °C": "unlimited growth, with solid C favoured", "650 °C": "self-limited growth"}, "°C": [100, 150, 200, 250, 300, 350, 400], "Ir in a cycle": [0.0081, 0.035, 0.22, 0.22, 0.14, 0.16, 0.16], "Ir from the precursor alone, with no sink for its carbon": [0, 0.019, 0.15, 0.12, 0.051, 0.049, 0.048], "Ir from the precursor alone, if its residues can form solids, and its carbon graphite, with no barrier": [0, 0.019, 0.22, 0.42, 1.0, 0.14, 0.14], "still_changing_in_the_last_cycle": "200, 250 to 525 and 575 to 650 °C", "earlier_cycles_that_did_grow_where_the_last_doesn't,_if_ten_or_more": {"300 °C": 86}, "C left in broken ligands by its first dose": [0.17, 0.79, 1.4, 1.4, 1.7, 1.2, 0.97], "at_175_°C_where_the_cycles_give_no_growth": {"left_on_each_nm2": {"CO*": 2.8, "CNH*": 0.39, "CH*": 0.37, "C*": 0.058}, "most_limiting_step": "None was confirmed. Making CO* → CO(g) ten times faster both ways raises the growth a few cycles later from 0.15 to 0.44, the most of 9 tried that pile up no residue, but that gain fades. Over the last 20 of 200 more cycles the mean growth is 0.16 with that haste, and 0.14 without. No other step was followed so long."}}, "rev-vdW-DF2, if every adsorbate crowds every other": {"50 °C": "no growth of Ir", "75 to 100 °C": "no growth of Ir, with solid C favoured", "125 to 650 °C": "unlimited growth, with solid C favoured"}}, "one_simulated_cycle": {"about": "Cycle 100 of rev-vdW-DF2's simulation at 175 °C, on each nm². Only the largest amounts are given.", "doses": [{"dose": "Ir(Me-amd)(CO)2", "gases_given_off_less_taken_up": {"CO(g)": 0.4, "Ir(Me-amd)(CO)2(g)": -0.2, "CH3NC(CH3)NCH2(g)": 0.18, "H2(g)": 0.12, "CH3CN(g)": 0.0082, "HCN(g)": 0.0054}, "left_after_its_purge": {"CHNC(CH3)NC*": 2.0, "CHCNCH*": 1.7, "CNH*": 0.068}}, {"dose": "CH3CH(CH3)OH", "gases_given_off_less_taken_up": {"CH3CN(g)": 0.018, "HCN(g)": 0.0084, "H2(g)": 0.0057}, "left_after_its_purge": {"CHNC(CH3)NC*": 2.0, "CHCNCH*": 1.7, "CNH*": 0.062}}]}, "simulated_window_up_to_400_°C": {"rev-vdW-DF2": "none", "r²SCAN+rVV10": "none", "optB88-vdW": "none", "RPBE": "none", "agreement": "No functional has one.", "rev-vdW-DF2, if every adsorbate crowds every other": "none"}}